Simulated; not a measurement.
{"material": "amorphous SiO₂/largely crystalline HfO₂ with an oxide layer of 75% Sc and 25% Zr", "family": "dipole layers between amorphous silica and largely crystalline hafnia", "design": {"dopant": "Sc", "codopant": "Zr", "share": 25}, "added_cations_1e14_per_cm2": {"Sc": 5.44, "Zr": 1.81}, "method": "Learned potentials made this structure. NEP89 quenched the two films, and PET-MAD relaxed them, and then, with every mass set to 25 u, melted the middle of the stack at 5000 K, held it at 3200 K for 4.5 ps, cooled it to 1400 K in 9 ps and then to 100 K, and relaxed it. r²SCAN at 500 eV (PAW, Γ point, dipole correction) then relaxed it for up to 12 steps, towards 0.12 eV/Å. Atoms tagged 0 stayed where the potentials put them, and those tagged 2 moved as one body. The undoped stacks' and crystalline oxides' values were calculated beforehand in the DFT code, with the same PAW files. A threshold shift is the vacuum step of a blank, which is the same stack with a layer of HfO₂, less this stack's.", "check_against_measurements": "This method missed its check: for six elements, differences between mean shifts were 0.32 V off, where 0.25 was allowed and predicting no change gives 0.44. That supports a large change's direction, and not its size. The other quantities are unchecked. Measured with Sc alone, in other stacks: −0.05 V for a whole film of its oxide, with fixed charge taken out (Adachi et al., ECS Transactions 11(4), 157, 2007). No measured shift was compared for Zr.", "limits": "There is no silicon channel, gate metal or fixed charge, and the layer was put at the interface by hand. The potentials have no explicit long-range electrostatics. PET-MAD's energies favour large dipoles more than r²SCAN's do, so it probably exaggerates differences between layers. The slab's free faces can set its gap. The melt's height is fixed by an assumed volume for each oxide, which the added thickness mostly repeats.", "note": "This is one small glass. Its step scatters from glass to glass by 0.6 to 1.2 V, depending on the layer, so only the mean of many is a prediction. A state's shares are as the DFT code divides it among the atoms, and another division would give other shares.", "zero_of_the_shifts": "The blank only adds HfO₂ to HfO₂, which should shift nothing, yet its vacuum step lies 0.26 ± 0.05 V from that of the stack with no layer, for an unknown cause. So the zero of these shifts is unsure by about that much, and those from the blank were mostly more negative than the measured ones. This layer's mean shift is negative from the blank and positive from the stack with no layer, so the calculation doesn't show which way it moves a threshold.", "threshold_shift_of_all_cells_V": {"mean": -0.124, "standard_error": 0.065, "cells": 127, "mean_from_the_stack_with_no_layer": 0.14}, "r2SCAN": {"vacuum_step_hafnia_less_silica_eV": -1.367, "slab_gap_eV": 4.094, "highest_filled_state_shares": {"O": 0.93, "Si": 0.0, "Hf": 0.02, "Zr": 0.0, "Sc": 0.06}, "lowest_empty_state_shares": {"O": 0.39, "Si": 0.0, "Hf": 0.2, "Zr": 0.36, "Sc": 0.06}, "threshold_shift_V": -0.061, "largest_force_left_eV_per_angstrom": 0.107, "dopants": {"Sc": {"effective_coordination_number": 4.47, "oxygen_bond_angstrom": 2.053, "share_of_its_oxygens_on_Si": 0.33, "share_of_its_oxygens_on_Hf": 0.57}, "Zr": {"effective_coordination_number": 6.25, "oxygen_bond_angstrom": 2.133, "share_of_its_oxygens_on_Si": 0.08, "share_of_its_oxygens_on_Hf": 1.0}}, "Si_O_Si_bridges": 44, "oxygens_on_one_Si": 8, "O_O_bonds": 0}, "structure_from_the_learned_potentials": {"cell_angstrom": [10.5, 10.5, 29.0], "elements": "O Si Si Si O O O Si O O O Si Si O Si O Si Si Si O Si O O Si O O O Si Si O O O O O Si O O Si O O Si O O O O Si O O Si O O O O Si O Si O O O Si Si O O Si O O O O O O O O O O O O O O O Hf O O O Hf O O O Hf O O Hf O Hf O O O O Hf O O O Hf O O Hf O O Hf Hf Hf O O O Hf O Hf O O O O O Hf Hf Hf Hf O O O Hf Hf O O Hf O O O Hf Hf Hf O Hf O O O O O O O O Zr O Zr O Sc Sc Sc O O O O Sc Sc O O Sc", "tags": "001111000001101110010001101001100011101001111100110101001111100011011110122121111112121212212111211222211221211221212212121221111222122211212221111111111111111111111", "positions_angstrom": [[3.377, 3.662, 5.973], [4.443, 4.417, 6.956], [7.149, 6.554, 9.155], [6.143, 3.686, 16.132], [7.218, 7.508, 12.499], [2.421, 4.506, 13.396], [4.053, 10.207, 8.421], [3.452, 9.07, 7.418], [10.32, 10.194, 5.786], [0.429, 7.787, 7.069], [9.6, 4.135, 7.284], [3.407, 9.086, 12.36], [4.615, 0.315, 9.858], [0.727, 4.237, 5.329], [5.771, 7.125, 13.204], [6.583, 10.065, 14.13], [0.794, 7.441, 11.413], [1.226, 7.245, 8.418], [0.24, 4.218, 8.403], [1.25, 2.772, 15.413], [5.361, 7.169, 6.901], [0.87, 9.965, 8.241], [9.397, 2.346, 5.295], [8.304, 8.13, 11.494], [0.562, 1.332, 10.166], [4.699, 8.564, 6.514], [8.656, 1.822, 11.031], [9.644, 3.925, 5.697], [10.428, 0.563, 8.916], [1.986, 8.364, 12.018], [8.947, 10.441, 9.316], [4.219, 6.012, 6.834], [7.773, 5.666, 7.928], [6.551, 6.678, 5.909], [8.009, 3.447, 13.768], [3.941, 1.772, 9.859], [10.054, 3.732, 9.763], [0.819, 9.331, 6.741], [5.225, 3.62, 10.979], [2.749, 7.837, 8.256], [1.814, 3.294, 6.175], [8.085, 7.645, 9.949], [5.668, 2.167, 16.047], [4.545, 7.974, 12.574], [5.484, 5.601, 12.712], [1.697, 4.403, 11.981], [6.019, 4.172, 6.564], [0.948, 5.666, 8.514], [7.914, 0.439, 10.464], [6.31, 0.447, 10.035], [9.992, 1.498, 7.663], [9.817, 7.842, 12.015], [1.41, 1.772, 5.765], [3.968, 3.377, 9.988], [2.364, 9.515, 6.29], [7.235, 5.285, 6.419], [1.03, 5.859, 11.65], [0.553, 3.18, 12.025], [0.681, 7.788, 9.837], [10.16, 2.525, 10.846], [6.239, 4.697, 11.603], [4.112, 3.984, 8.481], [5.928, 7.349, 8.429], [10.37, 1.303, 6.081], [6.694, 5.557, 10.316], [7.804, 1.857, 13.876], [1.483, 3.366, 7.773], [8.111, 9.796, 11.664], [3.979, 10.011, 11.128], [7.508, 4.014, 12.319], [2.653, 4.001, 10.705], [8.346, 4.826, 5.302], [9.499, 3.949, 14.076], [3.376, 5.301, 21.887], [10.375, 0.05, 21.884], [8.636, 1.417, 20.048], [6.875, 7.828, 21.697], [5.203, 3.953, 19.685], [1.505, 3.946, 19.756], [3.352, 8.031, 19.561], [1.812, 0.08, 16.155], [10.321, 1.325, 18.088], [3.206, 9.921, 13.779], [10.376, 3.827, 23.273], [3.207, 9.261, 17.894], [8.624, 2.533, 23.644], [6.859, 3.999, 17.622], [1.625, 1.163, 22.167], [5.116, 1.44, 20.008], [5.125, 7.785, 23.652], [3.376, 3.825, 23.27], [6.79, 6.549, 18.053], [5.127, 1.162, 22.167], [3.38, 1.307, 18.127], [1.67, 6.688, 20.023], [8.61, 9.193, 19.872], [3.374, 2.574, 21.683], [1.685, 1.073, 14.458], [5.104, 6.693, 20.005], [1.629, 4.973, 23.704], [3.375, 0.047, 21.881], [8.625, 6.419, 22.184], [1.625, 2.533, 23.638], [6.907, 1.236, 18.174], [1.692, 5.372, 18.288], [8.626, 10.23, 23.701], [10.376, 5.303, 21.891], [6.843, 7.985, 19.53], [10.374, 9.082, 23.279], [1.601, 0.15, 18.266], [5.825, 7.331, 14.789], [5.126, 2.532, 23.639], [10.368, 2.578, 21.686], [10.48, 4.358, 15.734], [5.126, 4.972, 23.702], [10.408, 8.059, 19.63], [10.366, 7.829, 21.698], [8.623, 7.786, 23.659], [1.59, 9.236, 19.79], [6.874, 2.576, 21.684], [3.39, 6.636, 18.057], [8.625, 1.166, 22.169], [6.851, 2.731, 19.55], [5.128, 6.414, 22.18], [6.877, 3.825, 23.272], [1.39, 7.928, 15.55], [10.305, 9.286, 17.894], [8.605, 6.675, 19.954], [5.101, 0.129, 18.154], [3.376, 9.081, 23.276], [6.878, 5.301, 21.889], [1.627, 10.228, 23.698], [10.336, 2.782, 19.528], [5.124, 10.228, 23.699], [1.623, 7.786, 23.651], [8.627, 4.974, 23.705], [5.01, 5.36, 18.24], [3.357, 2.74, 19.575], [6.876, 9.08, 23.278], [1.603, 1.436, 19.982], [1.626, 6.415, 22.181], [6.876, 0.048, 21.884], [3.373, 7.826, 21.696], [5.131, 9.206, 19.601], [3.524, 2.058, 14.282], [10.304, 4.077, 17.771], [4.859, 4.699, 16.174], [8.757, 9.146, 15.394], [7.033, 9.238, 17.809], [8.632, 0.073, 18.432], [10.459, 6.697, 18.146], [8.606, 5.482, 18.185], [1.695, 5.231, 16.18], [6.734, 8.847, 15.667], [2.966, 8.944, 15.822], [10.13, 7.883, 16.246], [7.089, 4.135, 14.93], [4.958, 10.001, 16.178], [3.304, 4.097, 18.079], [9.171, 5.934, 16.206], [8.609, 0.046, 13.802], [5.172, 0.867, 14.658], [8.558, 3.929, 19.601], [0.036, 0.517, 13.608], [3.05, 3.888, 15.134]]}, "structure_after_r2SCAN": {"cell_angstrom": [10.5, 10.5, 29.0], "elements": "O Si Si Si O O O Si O O O Si Si O Si O Si Si Si O Si O O Si O O O Si Si O O O O O Si O O Si O O Si O O O O Si O O Si O O O O Si O Si O O O Si Si O O Si O O O O O O O O O O O O O O O Hf O O O Hf O O O Hf O O Hf O Hf O O O O Hf O O O Hf O O Hf O O Hf Hf Hf O O O Hf O Hf O O O O O Hf Hf Hf Hf O O O Hf Hf O O Hf O O O Hf Hf Hf O Hf O O O O O O O O Zr O Zr O Sc Sc Sc O O O O Sc Sc O O Sc", "tags": "001111000001101110010001101001100011101001111100110101001111100011011110122121111112121212212111211222211221211221212212121221111222122211212221111111111111111111111", "positions_angstrom": [[3.377, 3.662, 5.973], [4.443, 4.417, 6.956], [7.126, 6.533, 9.142], [5.957, 3.762, 15.9], [7.158, 7.504, 12.485], [2.363, 4.568, 13.333], [4.053, 10.207, 8.421], [3.452, 9.07, 7.418], [10.32, 10.194, 5.786], [0.429, 7.787, 7.069], [9.6, 4.135, 7.284], [3.339, 9.074, 12.266], [4.594, 0.33, 9.835], [0.727, 4.237, 5.329], [5.679, 7.124, 13.126], [6.386, 10.115, 13.934], [0.722, 7.427, 11.366], [1.226, 7.245, 8.418], [0.24, 4.218, 8.403], [1.072, 2.768, 15.3], [5.361, 7.169, 6.901], [0.87, 9.965, 8.241], [9.397, 2.346, 5.295], [8.253, 8.105, 11.479], [0.552, 1.318, 10.174], [4.699, 8.564, 6.514], [8.629, 1.801, 11.012], [9.644, 3.925, 5.697], [10.428, 0.563, 8.916], [1.923, 8.35, 11.94], [8.942, 10.431, 9.295], [4.219, 6.012, 6.834], [7.773, 5.666, 7.928], [6.551, 6.678, 5.909], [7.896, 3.466, 13.635], [3.886, 1.766, 9.816], [10.044, 3.71, 9.755], [0.819, 9.331, 6.741], [5.116, 3.586, 10.995], [2.749, 7.837, 8.256], [1.814, 3.294, 6.175], [8.069, 7.593, 9.949], [5.362, 2.295, 15.749], [4.48, 7.964, 12.443], [5.407, 5.599, 12.652], [1.643, 4.406, 11.928], [6.019, 4.172, 6.564], [0.948, 5.666, 8.514], [7.888, 0.432, 10.419], [6.281, 0.465, 10.008], [9.992, 1.498, 7.663], [9.759, 7.81, 12.006], [1.41, 1.772, 5.765], [3.898, 3.363, 9.961], [2.364, 9.515, 6.29], [7.235, 5.285, 6.419], [0.967, 5.846, 11.565], [0.537, 3.154, 12.02], [0.609, 7.801, 9.8], [10.134, 2.504, 10.844], [6.135, 4.693, 11.537], [4.112, 3.984, 8.481], [5.928, 7.349, 8.429], [10.37, 1.303, 6.081], [6.562, 5.54, 10.246], [7.684, 1.894, 13.82], [1.483, 3.366, 7.773], [8.05, 9.765, 11.6], [3.931, 10.036, 11.088], [7.423, 3.995, 12.176], [2.57, 3.981, 10.643], [8.346, 4.826, 5.302], [9.392, 3.972, 13.867], [3.14, 5.285, 21.638], [10.139, 0.034, 21.635], [8.395, 1.4, 19.787], [6.638, 7.812, 21.448], [4.975, 3.932, 19.436], [1.29, 3.929, 19.513], [3.124, 8.026, 19.334], [1.6, 0.076, 15.944], [10.087, 1.322, 17.84], [3.099, 9.914, 13.663], [10.14, 3.811, 23.024], [3.006, 9.263, 17.682], [8.388, 2.517, 23.396], [6.663, 3.99, 17.401], [1.389, 1.147, 21.918], [4.892, 1.423, 19.757], [4.888, 7.769, 23.404], [3.14, 3.809, 23.021], [6.571, 6.542, 17.829], [4.891, 1.146, 21.918], [3.149, 1.306, 17.89], [1.441, 6.675, 19.793], [8.381, 9.187, 19.62], [3.138, 2.558, 21.435], [1.478, 1.116, 14.277], [4.876, 6.673, 19.772], [1.393, 4.957, 23.455], [3.139, 0.031, 21.632], [8.389, 6.403, 21.935], [1.388, 2.517, 23.389], [6.67, 1.244, 17.892], [1.478, 5.375, 18.075], [8.39, 10.214, 23.452], [10.14, 5.287, 21.643], [6.617, 7.976, 19.301], [10.138, 9.066, 23.031], [1.367, 0.14, 18.034], [5.657, 7.354, 14.704], [4.889, 2.516, 23.39], [10.132, 2.562, 21.437], [10.318, 4.378, 15.545], [4.89, 4.956, 23.454], [10.182, 8.06, 19.394], [10.13, 7.814, 21.449], [8.387, 7.77, 23.41], [1.37, 9.225, 19.562], [6.638, 2.56, 21.436], [3.167, 6.63, 17.838], [8.389, 1.15, 21.921], [6.635, 2.718, 19.29], [4.892, 6.398, 21.932], [6.641, 3.809, 23.023], [1.191, 7.938, 15.333], [10.1, 9.284, 17.675], [8.386, 6.665, 19.71], [4.863, 0.115, 17.97], [3.139, 9.065, 23.027], [6.641, 5.285, 21.64], [1.39, 10.212, 23.449], [10.106, 2.767, 19.282], [4.888, 10.212, 23.45], [1.387, 7.77, 23.402], [8.391, 4.958, 23.456], [4.791, 5.37, 18.023], [3.127, 2.734, 19.318], [6.64, 9.064, 23.03], [1.368, 1.425, 19.737], [1.39, 6.4, 21.932], [6.64, 0.032, 21.635], [3.137, 7.81, 21.447], [4.897, 9.186, 19.413], [3.276, 2.065, 14.038], [10.085, 4.073, 17.556], [4.704, 4.81, 15.956], [8.544, 9.245, 15.306], [6.764, 9.239, 17.619], [8.399, 0.058, 18.165], [10.253, 6.701, 17.917], [8.388, 5.476, 17.948], [1.506, 5.257, 15.982], [6.511, 8.926, 15.5], [2.772, 8.952, 15.627], [9.938, 7.894, 16.036], [6.988, 4.207, 14.768], [4.749, 10.062, 15.978], [3.087, 4.08, 17.801], [8.983, 5.946, 15.988], [8.441, 0.077, 13.695], [4.926, 0.886, 14.43], [8.336, 3.92, 19.37], [-0.155, 0.551, 13.401], [2.911, 3.855, 15.06]]}, "run_times": ["melt and quench of 2 cells with the learned potential PET-MAD, 64 runs (165 atoms): 1,986 to 4,777 s each on 4 vCPUs (AMD EPYC, Intel Xeon).", "r²SCAN relaxation, 128 runs (165 atoms): 116 to 967 s each on 16 vCPUs (AMD EPYC, Intel Xeon).", "HSE06 single point, 4 runs (165 atoms): 430 to 681 s each on 16 vCPUs (AMD EPYC)."]}